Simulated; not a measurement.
{"formula": "C14H8MnN8", "space_group": "C2/c", "property": "orbital make-up of the electronic states", "method": {"name": "r²SCAN+rVV10, with Löwdin's projections of the states", "program": "our DFT code", "known_error": "In our tests on 61 crystals, our DFT code and VASP agreed within 0.05 eV on a centre and 1 point on a share nine times in ten, but another choice of orbitals often changes a share by 10 to 60% of itself, and typically moves a centre by 0.1 eV, or by 0.3 for an early metal's d and 0.7 for a metal's p."}, "notes": ["Our DFT code projects the states on free atoms' orbitals, made orthogonal by Löwdin's method, and our own script averages over energy, so counts and shares are approximate.", "A shell's centre is the mean energy of the middle 80% of its filled states, over all its element's atoms, and its marks are the means around their 10% and 90% points. Its count includes its share of the bonds, so a formally empty shell has one too.", "Energies are from the valence-band top, and states are counted down to −12 eV. A shell may have gaps between its marks, so its centre is a mean and needn't be a level. Weight in a distant band can pull a mark far out, and the centre too.", "The shares of the highest filled and the lowest empty state are means over any states that are degenerate with them. Those within 0.3 eV can differ, since a flatter band nearby can outweigh that state.", "The rest of the states lies in shells that aren't named, such as most elements' outer s, or in no orbital, as between the atoms. Most metals' empty p shells aren't projected on, so their neighbours' counts and shares take in part of that weight.", "The remaining notes are on the crystal's structure and ground state.", "Without a U, the gap in r²SCAN+rVV10 of a compound with moments on an open d shell can be several times too narrow.", "r²SCAN+rVV10 can choose the wrong magnetic order, or give one to a crystal that really has none."], "caution": "Some of these results are doubtful; see the notes after them.", "structure": {"cell": {"a": 6.651, "b": 17.152, "c": 12.36, "beta": 89}, "sites": [["Mn", "4e", 0, 0.1266, 0.25], ["C", "8f", 0.0578, 0.2069, 0.6036], ["C", "8f", 0.0935, 0.303, 0.2814], ["C", "8f", 0.1347, 0.134, 0.6286], ["C", "8f", 0.1624, 0.2721, 0.6377], ["C", "8f", 0.1906, 0.3712, 0.3124], ["C", "8f", 0.2471, 0.5001, 0.1038], ["C", "8f", 0.2329, 0.4125, 0.965], ["N", "8f", 0.1636, 0.4439, 0.0526], ["N", "8f", 0.1668, 0.2325, 0.3077], ["N", "8f", 0.2173, 0.1215, 0.1132], ["N", "8f", 0.1897, 0.0498, 0.3415], ["H", "8f", 0.0791, 0.2137, 0.9415], ["H", "8f", 0.0598, 0.0811, 0.6038], ["H", "8f", 0.1091, 0.3305, 0.6209], ["H", "8f", 0.1317, 0.4278, 0.2916]], "relaxed_in": "r²SCAN+rVV10", "starting_structure": "a measured one from the Crystallography Open Database"}, "values": {"filled_shells": {"Mn 3d": {"electrons_per_atom": 5.2, "centre_eV": -1.79, "lower_mark_eV": -5.2, "upper_mark_eV": -0.1}, "C 2p": {"electrons_per_atom": 2.4, "centre_eV": -5.87, "lower_mark_eV": -9.4, "upper_mark_eV": -2.8}, "N 2p": {"electrons_per_atom": 3.5, "centre_eV": -4.76, "lower_mark_eV": -7.5, "upper_mark_eV": -1.9}, "H 1s": {"electrons_per_atom": 0.7, "centre_eV": -6.98, "lower_mark_eV": -10.3, "upper_mark_eV": -4.4}}, "shares_within_0.3_eV_of_the_valence_band_top_percent": {"Mn 3d": 65, "N 2p": 18, "C 2p": 4, "H 1s": 1, "the rest": 12}, "shares_within_0.3_eV_of_the_conduction_band_bottom_percent": {"C 2p": 69, "N 2p": 25, "Mn 3d": 2, "the rest": 4}, "shares_of_the_highest_filled_state_percent": {"Mn 3d": 62, "N 2p": 21, "C 2p": 4, "H 1s": 1, "the rest": 11}, "shares_of_the_lowest_empty_state_percent": {"C 2p": 68, "N 2p": 25, "Mn 3d": 3, "the rest": 4}}, "ground_state": {"method": "r²SCAN+rVV10", "program": "our DFT code", "energy_above_hull_meV_per_atom": 252, "magnetic_order": "antiferromagnetic"}, "notes_on_the_results": {"notes": ["What a shell has below the lowest energy that is counted, as in the 2s bands of N, O and F, is left out, so its count can be short. That limit may run through a band here, so the marks and centres of H 1s may depend on it.", "The remaining notes are on the crystal's structure and ground state.", "The crystal's relaxation moved far from the starting structure.", "Its volume ends 7% smaller than in the measured structure from which it began. The calculation leaves out thermal and zero-point expansion."]}, "run_times": {"this_property": ["Our DFT code, r²SCAN+rVV10 single point with density of states (62 atoms, 48 k-points, 405-point k-mesh for the density of states, spin-polarised): 17 min on 16 vCPUs (AMD EPYC)."]}}